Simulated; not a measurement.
{"formula": "Ni(C2H8N2)(C2O4)", "space_group": "C2/m", "property": "magnetic ordering temperature, exchange couplings and magnons", "method": {"name": "r²SCAN+rVV10 fit to collinear orders' energies, with a classical Monte Carlo", "program": "The DFT code and UppASD 6.0.2", "known_error": "On insulators in our tests, it came within a quarter of the measured ordering temperature for 8 of 17, and was mostly too high."}, "notes": ["The couplings are from the energies of collinear orders, with the relaxed crystal held. 10 runs were made, in cells of up to 38 atoms. The k-meshes have 30 to 36 points.", "They are fitted to E = −Σ J e·e over pairs of unit vectors, so a positive J favours parallel spins. There are 5 couplings, out to 7.6 Å, which take in those of longer bonds. They have as many terms as there are energies, so nothing tests the fit.", "The Curie–Weiss temperature is much rougher than an ordering temperature, and can have the wrong sign where couplings compete.", "A coupling's neighbours are the number of such pairs that an atom of its first site has, on average.", "With the same couplings, quantum spins S would have mean-field and Curie–Weiss temperatures (S + 1)/S times as large as these classical ones.", "For Cr, Mn, Fe and Ni, r²SCAN's couplings are about 1.2 to 2.2 times too strong (judging by Alaei et al., arXiv:2504.15764). Classical spins order too low, which partly hides that in the temperature.", "The remaining notes are on the crystal's structure and ground state.", "Without a U, the gap in r²SCAN+rVV10 of a compound with moments on an open d shell can be several times too narrow.", "r²SCAN+rVV10 can choose the wrong magnetic order, or give one to a crystal that really has none."], "caution": "Some of these results are doubtful; see the notes after them.", "values": {"neel_temperature_K": null, "mean_field_temperature_K": 66, "curie_weiss_temperature_K": -67, "model_keeps_the_order": true, "magnon_bandwidth_meV": 17, "fastest_magnon_speed_km_per_s": 13, "mean_spins_with_what_they_induce_μB": {"Ni": 2.0}, "chief_couplings": [{"pair": "Ni–Ni", "distance_Å": 5.37, "neighbours": 2, "spins": "opposed", "J_meV": -7.8}, {"pair": "Ni–Ni", "distance_Å": 5.57, "neighbours": 4, "spins": "half opposed", "J_meV": -0.08}, {"pair": "Ni–Ni", "distance_Å": 6.82, "neighbours": 4, "spins": "half opposed", "J_meV": -0.01}, {"pair": "Ni–Ni", "distance_Å": 7.52, "neighbours": 2, "spins": "opposed", "J_meV": -0.7}, {"pair": "Ni–Ni", "distance_Å": 7.65, "neighbours": 2, "spins": "parallel", "J_meV": -0.02}]}, "structure": {"cell": {"a": 7.516, "b": 8.234, "c": 5.368, "beta": 109.41}, "sites": [["N", "4i", 0.2968, 0, 0.1369], ["H", "8j", 0.1505, 0.3921, 0.1845], ["H", "8j", 0.1588, 0.4002, 0.746], ["Ni", "2a", 0, 0, 0], ["C", "4h", 0, 0.094, 0.5], ["C", "4i", 0.3931, 0, 0.9384], ["O", "8j", 0.0047, 0.1637, 0.2942]], "relaxed_in": "r²SCAN+rVV10", "starting_structure": "a measured one from the Crystallography Open Database"}, "ground_state": {"method": "r²SCAN+rVV10", "program": "dft", "energy_above_hull_meV_per_atom": 88, "magnetic_order": "antiferromagnetic"}, "notes_on_the_results": {"notes": ["All of one atom's couplings add up to: Ni +17.0 meV. In such a sum each counts as positive where it favours this order. In the model, parallel spins lie 17 meV per spin above this order, with the structure held.", "This order isn't quite stable in the model, but cooling it in UppASD finds nothing that is lower by a thousandth of its energy.", "In a classical Monte Carlo (UppASD) it orders at 16 K, against 66 K in mean field. In two directions or three the order has next to no stiffness against a slow twist, since its couplings are weak there, or cancel. The Monte Carlo's figure then rests on what little holds the order together, and on the shape of the sample that was simulated, so it isn't given as a value. Whether and where the real crystal orders would also depend on quantum fluctuations and on the anisotropy, which is left out.", "The magnons are from linear spin-wave theory without anisotropy. The long waves' speed in the slowest direction couldn't be settled."]}, "run_times": {"this_property": ["r²SCAN+rVV10 single point, 10 runs (38 atoms, spin-polarised): from 7 s (36 k-points) to 14 s (32 k-points) on 16 vCPUs (AMD EPYC), summing to 98 s.", "UppASD, classical Heisenberg Monte Carlo temperature scan with the model's ground state and spin waves (2 spins and 14 couplings per cell, supercells of some thousands of spins): 28 s on 16 vCPUs (AMD EPYC).", "Together these used 34 vCPU-minutes."]}}